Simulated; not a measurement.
{"formula": "Mn2Mo3O8", "space_group": "P6_3mc", "property": "the band gap in the modified Becke–Johnson potential, a semilocal stand-in for a hybrid", "method": {"name": "the mBJ potential, starting from the crystal as relaxed in r²SCAN+U (U = 1.7 eV on Mn and 2.7 eV on Mo)", "program": "VASP 6.6.1", "run_in": "mBJ", "in_general": "Tran and Blaha's potential (2009) is made for gaps. It is self-consistent on the ground state's structure and magnetic order, without spin–orbit coupling. In our tests against measured gaps, it erred by 0.2 eV without bias for 29 common s–p semiconductors, where r²SCAN was 0.55 too low. mBJ averaged 0.7 too low for wide-gap insulators, 0.4 for empty d shells and 1.3 for copper(I). Open d shells can be far off. VASP gives the potential and its levels, and our own scripts find the band edges.", "caveats": ["The authors of mBJ fitted its two parameters to the measured band gaps of 23 solids, and this crystal may have been among them."]}, "structure": {"cell": {"a": 5.799, "c": 10.303}, "sites": [["Mn", "2b", "1/3", "2/3", 0], ["Mn", "2b", "1/3", "2/3", 0.4381], ["Mo", "6c", 0.1453, 0.8547, 0.7021], ["O", "2a", 0, 0, 0.0637], ["O", "2b", "1/3", "2/3", 0.8031], ["O", "6c", 0.1644, 0.8356, 0.3159], ["O", "6c", 0.4876, 0.5124, 0.5929]], "relaxed_in": "r²SCAN+U (U = 1.7 eV on Mn and 2.7 eV on Mo)", "starting_structure": "a measured one from the Crystallography Open Database"}, "values": {"band_gap_in_mBJ_in_eV": 1.6, "excess_of_the_least_direct_gap_over_the_band_gap_in_mBJ_in_eV": 0}, "notes_on_the_results": {"notes": ["Band gap in mBJ, by VASP, on the structure and in the magnetic order that r²SCAN+U gave: 1.60 eV, direct, at M.", "The potential's strength c, which follows from the cell's mean of |∇ρ|/ρ, is 1.41. Becke and Johnson's own potential has c = 1.", "Band gap in r²SCAN+U itself, by our DFT code in the ground state: 1.98 eV, direct, at M.", "Moments within atomic spheres in mBJ: Mn 4.12 to 4.25 μB (r²SCAN+U has 4.03 to 4.17)."]}, "run_times": {"this_calculation": ["VASP, mBJ ground state and band-edge search, including its r²SCAN start (26 atoms, 48 k-points, spin-polarised): 29 min on 16 vCPUs (Intel Xeon)."]}}